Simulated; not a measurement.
{"formula": "Mg5Ag4In", "space_group": "P4/mmm", "property": "optical response and colour of a metal", "method": {"name": "r²SCAN", "program": "dft", "known_error": "In our tests on 21 metals, its reflectance near 633 nm missed the measured one by 4 percentage points in the median, but by 19 to 28 in copper, TiN and AuAl₂, and in an earlier test by 38 in VN."}, "notes": ["The spectrum is that of independent particles, without local fields or spin–orbit coupling. The free electrons' damping isn't calculated, but taken as 0.1 eV. The transitions between bands are smeared by 0.1 eV, and their lifetimes, which would smooth peaks and dips, are left out.", "A reflectance is a flat surface's at normal incidence, and the colour is that of its mirror reflection in daylight. They and ε are means over polarisations. The film is free-standing and has that mean ε, and the sunlight is AM1.5G. The sphere is far smaller than the wavelength, and a value for a range is a mean over photon energy.", "r²SCAN puts the filled d bands of Ag too high, so any transitions from them begin too low, in a true metal by some tenths of an eV.", "The lowest plasmon is taken as the first energy at which ε₁ rises through zero with an ε₂ under 2, or under 5 if that zero is sharp. The strongest peak of energy loss can lie far higher. Over 8 eV ε₁ often grazes zero, so the plasmon can be many eV wide, and another zero could have counted. Its energy hasn't been tested against measurement."], "values": {"unscreened_plasma_energy_of_free_electrons_eV": 7.41, "least_unscreened_plasma_energy_over_polarisations_eV": 6.69, "polarisation_of_plasmon_and_onset": "across c", "lowest_plasmon_eV": 8.87, "interband_onset_eV": null, "reflectance_percent": {"450 nm": 81, "550 nm": 83, "633 nm": 82, "650 nm": 81}, "permittivity_at_633_nm": {"ε1": -25, "ε2": 16}, "interband_ε2": {"0.5 eV": 61, "0.75 eV": 29, "1 eV": 58, "1.25 eV": 32, "1.5 eV": 19, "2 eV": 15, "3 eV": 4.4, "5 eV": 2.0}, "plasmonic_quality_−ε1/ε2_at_633_nm": 1.5, "colour_CIELAB": {"L*": 93, "a*": 0, "b*": 1, "C*": 1}, "sunlight_absorbed_by_an_opaque_piece_percent": 16, "daylight_through_a_10_nm_film_percent": 23, "width_of_hyperbolic_range_eV": 0.0, "absorption_of_a_small_sphere_in_water_um2_per_um3": {"400 to 700 nm": 9.6, "700 to 1350 nm": 1.9}, "mean_interband_ε2_from_800_to_2500_nm": 37}, "structure": {"cell": {"a": 3.323, "c": 17.154}, "sites": [["Mg", "1a", 0, 0, 0], ["Mg", "2g", 0, 0, 0.1902], ["Mg", "2g", 0, 0, 0.3802], ["Ag", "2h", 0.5, 0.5, 0.095], ["Ag", "2h", 0.5, 0.5, 0.2851], ["In", "1d", 0.5, 0.5, 0.5]], "relaxed_in": "r²SCAN", "starting_structure": "a calculated one from the Alexandria database"}, "ground_state": {"method": "r²SCAN", "program": "dft", "energy_above_hull_meV_per_atom": 3, "magnetic_order": "none"}, "notes_on_the_results": {"notes": ["The free electrons' plasma energy is 7.41 eV (7.7 across c and 6.7 along c). The plasmon is given for light polarised across c, where the crystal conducts best. With the transitions between bands, the lowest plasmon lies at 8.87 eV, where that polarisation's ε₁ rises through zero and ε₂, with the free electrons' part, is 1.0.", "Up to 8 eV, the mean ε₂ of the transitions between bands has a local peak of 60 at 1.0 eV. For light polarised across c, the ε₂ of the transitions between bands is already over 1 at 0.3 eV, the lowest energy that is looked at, so no onset is given. A clear window, in which it stays under 1 just above the plasmon, is looked for only where the plasmon lies under 5 eV.", "At 633 nm, depending on the polarisation, it reflects 80% across c and 85% along c, a contrast of 4 points by the unrounded values.", "The absorption of a small sphere of it in water has no strong, clear peak between 0.5 and 5 eV, but rises to 251 μm² per μm³ by 5 eV. The sphere's plasmon needs ε₁ near −3.5 and a small ε₂."]}, "run_times": {"this_property": ["r²SCAN single point with independent-particle optics (10 atoms, 324 k-points, 162-point k-mesh for the optics, 128 bands, k·p interpolation between the k-points): 74 s on 4 vCPUs (AMD EPYC)."]}}